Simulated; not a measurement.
{"formula": "Rh2ZnSn", "space_group": "Fm-3m", "property": "orbital make-up of the electronic states", "method": {"name": "r²SCAN, with Löwdin's projections of the states", "program": "our DFT code", "known_error": "In our tests on 61 crystals, our DFT code and VASP agreed within 0.05 eV on a centre and 1 point on a share nine times in ten, but another choice of orbitals often changes a share by 10 to 60% of itself, and typically moves a centre by 0.1 eV, or by 0.3 for an early metal's d and 0.7 for a metal's p."}, "notes": ["Our DFT code projects the states on free atoms' orbitals, made orthogonal by Löwdin's method, and our own script averages over energy, so counts and shares are approximate.", "A shell's centre is the mean energy of the middle 80% of its filled states, over all its element's atoms, and its marks are the means around their 10% and 90% points. Its count includes its share of the bonds, so a formally empty shell has one too.", "In our tests against measurement (in arXiv:1505.05245 and arXiv:2007.11150), r²SCAN put the d states of Zn and Cd 1.6 to 3.2 eV too high.", "Energies are from the Fermi level, and states are counted down to −12 eV, or −17 for Zn 3d, Sn 5s and Sn 5p. A shell may have gaps between its marks, so its centre is a mean and needn't be a level. Weight in a distant band can pull a mark far out, and the centre too.", "Densities of states are of both spins, and are converged to about 5%, except beside narrow peaks and in dips. Those at the Fermi level are averaged over about 0.1 eV, so beside a steep edge they take in its tail.", "The rest of the states lies in shells that aren't named, such as most elements' outer s, or in no orbital, as between the atoms. Most metals' empty p shells aren't projected on, so their neighbours' counts and shares take in part of that weight.", "These states are calculated without spin–orbit coupling, which would split Sn 5p."], "structure": {"cell": {"a": 6.206}, "sites": [["Rh", "8c", 0.25, 0.25, 0.25], ["Zn", "4a", 0, 0, 0], ["Sn", "4b", 0.5, 0.5, 0.5]], "relaxed_in": "r²SCAN", "starting_structure": "a calculated one from the Open Quantum Materials Database"}, "values": {"filled_shells": {"Rh 4d": {"electrons_per_atom": 8.6, "centre_eV": -3.0, "lower_mark_eV": -5.4, "upper_mark_eV": -1.5}, "Zn 3d": {"electrons_per_atom": 10.0, "centre_eV": -7.84, "lower_mark_eV": -8.0, "upper_mark_eV": -7.2}, "Sn 5s": {"electrons_per_atom": 1.3, "centre_eV": -9.19, "lower_mark_eV": -10.6, "upper_mark_eV": -5.0}, "Sn 5p": {"electrons_per_atom": 2.8, "centre_eV": -4.81, "lower_mark_eV": -7.5, "upper_mark_eV": -1.9}}, "states_at_the_fermi_level_per_eV_per_atom": 0.53, "mean_states_per_eV_per_atom_in_ranges_from_the_fermi_level": {"−1.5 to 0 eV": 0.28, "−0.3 to 0 eV": 0.27, "0 to 0.3 eV": 0.76, "0 to 1.5 eV": 0.46}, "shares_at_the_fermi_level_percent": {"Rh 4d": 69, "Sn 5p": 18, "Sn 5s": 1, "the rest": 11}, "states_at_the_fermi_level_per_eV_per_atom_of_its_element": {"Rh 4d": 0.74, "Zn 3d": 0.005, "Sn 5s": 0.022, "Sn 5p": 0.39}}, "ground_state": {"method": "r²SCAN", "program": "our DFT code", "energy_above_hull_meV_per_atom": 10, "magnetic_order": "none"}, "notes_on_the_results": {"notes": ["Within 1.5 eV of the Fermi level the density of states, per eV and atom and averaged over about 0.1 eV, is highest (0.80) at +0.10 eV. It stays above half of that from −0.08 to +0.93 eV. Within 1.5 eV of the Fermi level it is lowest (0.17) at −0.45 eV."]}, "run_times": {"this_property": ["Our DFT code, r²SCAN single point with density of states (4 atoms, 10×10×10 k-mesh, 18×18×18 k-mesh for the density of states): 12 s on 4 vCPUs (AMD EPYC)."]}}